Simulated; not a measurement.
{"formula": "MgZnTe2", "space_group": "P-4m2", "property": "self-trapping of a carrier as a small polaron", "of": {"carrier": "electron"}, "method": {"name": "r²SCAN+rVV10 supercell at one k-point, searched from several distortions in PBEsol, with the carrier's self-interaction avoided by taking its energy from an orbital of the distorted, neutral cell and its forces from a run with a twentieth of it", "program": "VASP 6.6.1, with our DFT code for the permittivities", "known_error": "In 34 cases in oxides and halides, of which only three were free holes, it agreed with measurement on whether a carrier traps itself."}, "notes": ["A starting distortion around a single atom was calculated for Zn, and for no other element.", "The values leave out spin–orbit coupling.", "The remaining notes are on the crystal's structure and ground state.", "The gap in r²SCAN+rVV10 is typically 20 to 30% too narrow, by our tests.", "With spin–orbit coupling a gap in r²SCAN+rVV10 is usually too narrow, so it needn't be nearer the real one than the gap without."], "caution": "The crystal's structure or ground state is in some doubt; see the notes after the results.", "structure": {"cell": {"a": 4.409, "c": 6.319}, "sites": [["Mg", "1a", 0, 0, 0], ["Zn", "1c", 0.5, 0.5, 0.5], ["Te", "2g", 0, 0.5, 0.2651]], "relaxed_in": "r²SCAN+rVV10", "starting_structure": "a calculated one, made by putting other elements into a structure from the Materials Project or the Crystallography Open Database and relaxing it with the learned potential PET-OMat"}, "values": {"trapping_energy_eV": 0.0}, "ground_state": {"method": "r²SCAN+rVV10", "program": "our DFT code", "energy_above_hull_meV_per_atom": 21, "magnetic_order": "none"}, "notes_on_the_results": {"notes": ["The supercell has 48 atoms, and its images lie 11.7 Å apart. In that cell, at one mean-value k-point, away from Γ, VASP relaxed one starting distortion with PBEsol, in which it never bound the electron, and then that one with r²SCAN+rVV10. In r²SCAN+rVV10, at that k-point, the undistorted cell's lowest empty orbital is 57% on Zn and 41% on Te, counting only what lies within spheres about the atoms, which would miss much of it if it is s-like.", "No self-trapped electron was found. From the likeliest starting structure it spread too far to count as localised in both functionals, even when the forces that it exerts on the atoms were artificially increased. So the trapping energy is given as 0. A large polaron, wider than the cell, isn't ruled out.", "The remaining notes are on the crystal's structure and ground state.", "Another structure of this formula, one from Alexandria in space group I-42d, lies 6 meV per atom below the crystal."]}, "run_times": {"this_property": ["Our DFT code, r²SCAN single point, 2 runs (4 atoms): 5 s (72 k-points) and 7 s (294 k-points) on 4 vCPUs (AMD EPYC).", "Our DFT code, r²SCAN single point with band energies, 2 runs (4 atoms, 72 k-points): 5 s (bands at 10 k-points) and 9 s (bands at 63 k-points) on 4 vCPUs (AMD EPYC).", "Our DFT code, r²SCAN DFPT Γ-point phonons, permittivity and Born charges with their ground state (4 atoms, 108 k-points, 256-point k-mesh for the density and further k-points of its own for the field's response): 42 s on 4 vCPUs (Intel Xeon 6975P-C).", "pydefect, finite-size charge corrections: 3 s on 4 vCPUs (AMD EPYC)."]}}